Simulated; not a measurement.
{"formula": "C3H12NNaO8P2", "space_group": "P-1", "property": "surface energy and band edges", "of": {"face": "(0 1 0)", "termination": "O, with H at 0.39 Å beneath it as cut"}, "method": {"name": "r²SCAN+rVV10 on a slab, with HSE06 for the band edges that are marked so", "program": "dft", "known_error": "In our tests on ten faces, ionisation energies were on average 0.4 eV off in HSE06 and 0.8 in r²SCAN, and up to 1.1 and 1.7 too low (MgO), and seven faces' affinities 0.3 and 0.4 eV off on average, and up to 0.9 and 1.2; the surface energy is untested."}, "notes": ["The band edges are the crystal's own, and leave out the face's states in the gap.", "Layers, chains or molecules can stay where the learned potential left them, with forces under the limit, so the outer atoms' moves are unsure.", "The slab is bare and stoichiometric. A learned potential (PET-OMat) chose its cut and starting positions, from which r²SCAN+rVV10 relaxed it, with its middle held. A reconstruction may have been missed.", "The remaining notes are on the crystal's structure and ground state.", "The gap in r²SCAN+rVV10 is typically 20 to 30% too narrow, by our tests."], "caution": "Some of these results are doubtful; see the notes after them.", "values": {"surface_energy_J_per_m2": 0.41, "ionisation_energy_eV": 7.08, "electron_affinity_eV": 1.59, "ionisation_energy_hse06_eV": 7.85, "electron_affinity_hse06_eV": 1.18, "gap_at_face_eV": 5.22, "filled_surface_states_above_valence_top_eV": 0.26, "tensile_surface_stress_averaged_over_directions_N_per_m": -0.2, "outer_atoms_move_out_from_slab_middle_A": {"O": -0.01}}, "structure": {"cell": {"a": 5.827, "b": 9.062, "c": 9.229, "alpha": 85.86, "beta": 77.03, "gamma": 87.71}, "sites": [["Na", "2i", 0.2012, 0.3996, 0.3808], ["C", "2i", 0.1155, 0.0143, 0.8091], ["C", "2i", 0.1696, 0.9446, 0.6597], ["C", "2i", 0.3363, 0.8088, 0.6459], ["P", "2i", 0.2363, 0.6614, 0.7929], ["P", "2i", 0.3518, 0.744, 0.457], ["O", "2i", 0.0177, 0.3701, 0.1955], ["O", "2i", 0.1587, 0.6387, 0.4594], ["O", "2i", 0.261, 0.7279, 0.942], ["O", "2i", 0.3567, 0.8772, 0.3472], ["O", "2i", 0.3603, 0.2997, 0.9727], ["O", "2i", 0.3962, 0.3389, 0.5783], ["O", "2i", 0.4133, 0.5331, 0.7595], ["O", "2i", 0.4305, 0.1597, 0.3411], ["N", "2i", 0.0133, 0.1656, 0.7876], ["H", "2i", -0.0154, 0.9519, 0.8908], ["H", "2i", 0.0045, 0.9144, 0.6333], ["H", "2i", 0.0432, 0.785, 0.113], ["H", "2i", 0.1352, 0.2316, 0.7167], ["H", "2i", 0.1321, 0.8414, 0.2604], ["H", "2i", 0.2483, 0.0284, 0.5735], ["H", "2i", 0.2291, 0.3285, 0.0559], ["H", "2i", 0.2725, 0.0255, 0.8525], ["H", "2i", 0.3809, 0.3856, 0.9002], ["H", "2i", 0.4251, 0.7161, 0.9705], ["H", "2i", 0.3958, 0.4235, 0.6462], ["H", "2i", 0.4124, 0.0509, 0.3424]], "relaxed_in": "r²SCAN+rVV10", "starting_structure": "a measured one from the Crystallography Open Database", "slab": {"atoms": 162, "thickness_A": 27.1, "surface_cell": {"a": 5.83, "b": 9.23, "gamma": 103.0}}}, "ground_state": {"method": "r²SCAN+rVV10", "program": "dft", "energy_above_hull_meV_per_atom": 109, "magnetic_order": "none"}, "notes_on_the_results": {"notes": ["Relaxing moves H atoms by up to 1.8 Å, so the values are of a face that has rearranged, and may no longer end as it was cut.", "The cut breaks 3.8 Na–O (2.32 Å) bonds per nm², besides 3.8 O–H (1.51 Å) contacts and 3.8 H···O (1.78 Å) hydrogen bonds, for the two new faces together."]}, "run_times": {"this_property": ["The learned potential PET-OMat, first guess at the structure, which DFT may not use (54 atoms): 23 s on 4 vCPUs (AMD EPYC).", "The learned potential PET-OMat, screening and relaxations of candidate slabs, 4 runs: from 5.5 min (at most 128 atoms, 1 face) to 19 min (at most 200 atoms, 6 faces) on 16 vCPUs, summing to 41 min.", "r²SCAN+rVV10 relaxation in a fixed cell, 6 runs (cell with vacuum): from 40 s (108 atoms, 6 k-points, 9 steps) to 85 s (108 atoms, 4 k-points, 16 steps) on 16 vCPUs (AMD EPYC), summing to 5.4 min.", "r²SCAN+rVV10 single point, 12 runs: from 8 s (54 atoms, 36 k-points) to 73 s (162 atoms, 12 k-points, cell with vacuum) on 16 vCPUs (AMD EPYC), summing to 5.9 min.", "r²SCAN+rVV10 single point with band energies, 5 runs: from 8 s (54 atoms, 18 k-points, bands at 1 k-point) to 1.9 min (162 atoms, 9 k-points, bands at 14 k-points, cell with vacuum) on 16 vCPUs (AMD EPYC), summing to 4.8 min.", "HSE06 single point, 4 runs: from 19 s (54 atoms, 12 k-points) to 99 s (108 atoms, 6 k-points, cell with vacuum) on 16 vCPUs (AMD EPYC), summing to 4.7 min.", "Together these used 17 vCPU-hours.", "These runs were for 3 cuts of its faces together."]}}